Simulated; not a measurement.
{"formula": "SrCaAl2Si2N6", "space_group": "P1", "property": "Pockels effect", "method": {"name": "r²SCAN perturbation theory for χ⁽²⁾, the Raman tensors, the Born charges and the vibrations at Γ, in a clamped cell at 0 K and at low optical frequency", "program": "The DFT code, with our own scripts for combining those by Veithen, Gonze and Ghosez's formula", "known_error": "In our tests on ten bulk crystals with gaps over 1.5 eV in r²SCAN, a main entry was typically 16% from the measured one and 0.6 to 1.3 times it, but three or four times off against films of AlN and GaN, and other entries were rougher."}, "notes": ["r is in Voigt's notation, with x along a, y along b and z normal to both. Symmetry gives the entries that aren't listed, and all change sign in the inverted crystal.", "Each largest value is over all polarisations of the light and directions of the field. The field's sense, which isn't given, is the one that makes r positive, and its parts' signs follow that.", "A field E changes the refractive index n by −n³rE/2.", "The electrons' and the ions' parts are given for the six largest entries only.", "The remaining notes are on the crystal's structure and ground state.", "The gap in r²SCAN is typically 20 to 30% too narrow, by our tests."], "structure": {"cell": {"a": 5.109, "b": 5.681, "c": 5.717, "alpha": 119.87, "beta": 90.1, "gamma": 90.16}, "sites": [["Sr", "1a", 0, 0, 0], ["Ca", "1a", 0.4976, 0.6258, 0.6131], ["Al", "1a", 0.0228, 0.3047, 0.6474], ["Al", "1a", 0.525, 0.3474, 0.9887], ["Si", "1a", 0.0177, 0.6563, 0.2974], ["Si", "1a", 0.5205, 0.994, 0.3427], ["N", "1a", 0.3559, 0.683, 0.2365], ["N", "1a", 0.3806, 0.23, 0.6487], ["N", "1a", 0.4995, 0.084, 0.0949], ["N", "1a", 0.8534, 0.9676, 0.419], ["N", "1a", 0.8781, 0.4379, 0.9872], ["N", "1a", 0.991, 0.5526, 0.5306]], "relaxed_in": "r²SCAN", "starting_structure": "a calculated one from the Materials Project"}, "values": {"largest_r_pm_per_V": 1.72, "largest_n3r_pm_per_V": 16.1, "largest_n3r_over_the_permittivity_along_the_field_pm_per_V": 1.36, "of_the_largest_r": {"light_polarised": "at θ = 69° from z and φ = 9° from x", "field": "at θ = 67° from z and φ = 12° from x", "electrons_part_pm_per_V": 0.56, "ions_part_pm_per_V": 1.15, "clamped_permittivity_along_the_field": 12.0, "vibrations_that_give_most": [{"frequency_cm-1": 202, "part_pm_per_V": 0.34, "kinetic_energy": "82% on Ca and 10% on N"}, {"frequency_cm-1": 186, "part_pm_per_V": 0.23, "kinetic_energy": "68% on Sr and 13% on N"}, {"frequency_cm-1": 145, "part_pm_per_V": 0.2, "kinetic_energy": "71% on Ca and 17% on N"}]}, "r_pm_per_V": {"r11": -1.42, "r13": -0.43, "r31": -0.37, "r51": -0.32, "r53": -0.32, "r52": -0.29, "r33": -0.28, "r62": 0.26, "r12": -0.25, "r63": -0.23, "r41": -0.23, "r23": 0.2, "r61": -0.2, "r22": -0.19, "r42": -0.18, "r21": 0.17, "r32": 0.13, "r43": 0.07}, "electrons_parts_pm_per_V": {"r11": -0.68, "r13": -0.14, "r31": 0.21, "r51": -0.14, "r53": 0.21, "r52": 0.03}, "ions_parts_pm_per_V": {"r11": -0.74, "r13": -0.3, "r31": -0.58, "r51": -0.18, "r53": -0.53, "r52": -0.32}, "refractive_indices_for_light_polarised": {"at θ = 30° from z and φ = 80° from x": 2.088, "at θ = 85° from z and φ = 180° from x": 2.114, "at θ = 60° from z and φ = −87° from x": 2.148}}, "ground_state": {"method": "r²SCAN", "program": "dft", "energy_above_hull_meV_per_atom": 12, "magnetic_order": "none"}, "notes_on_the_results": {"notes": ["The electrons' response keeps r²SCAN's own gap, which is about 3.8 eV on its k-mesh, though a mesh can miss the band edges. The cell is clamped, as above its acoustic resonances, so the part that a piezoelectric strain adds is left out.", "The product n³r is largest for about the same light and field as r.", "The ratio of n³r to the clamped permittivity along the field is largest for about the same light and field as r."]}, "run_times": {"this_property": ["r²SCAN DFPT Raman tensors and χ⁽²⁾ with their ground state (12 atoms, 3×3×3 k-mesh, 80-point k-mesh for the density and further k-points of its own for the field's response): 87 s on 16 vCPUs (Intel Xeon).", "r²SCAN DFPT Γ-point phonons, permittivity and Born charges with their ground state (12 atoms, 64 k-points, further k-points of its own for the field's response): 43 s on 16 vCPUs (AMD EPYC).", "Together these used 35 vCPU-minutes."]}}